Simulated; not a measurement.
{"formula": "CuZn2AlSe4", "space_group": "I-42m", "property": "piezoelectric response", "method": {"name": "r²SCAN, from the Berry phases and stresses of strained cells, the Born charges and the vibrations at Γ, at 0 K", "program": "dft", "known_error": "In our tests of r²SCAN on three crystals like wurtzite, d₃₃ was 2 to 20% from the measured one, and a soft crystal's coefficients, or those whose electrons' and atoms' parts largely cancel, can be much further off."}, "notes": ["The coefficients are the independent ones of one domain, in Voigt's notation, with x along a and y in the plane of a and b. e is for a held strain, and d for a free crystal.", "The remaining notes are on the crystal's structure and ground state.", "r²SCAN puts Cu's and Ag's filled d levels too high, so such a compound's gap is typically 0.6 to 1.1 eV too narrow, and can close."], "caution": "Some of these results are doubtful; see the notes after them.", "values": {"largest_longitudinal_e_C_per_m2": 0.05, "largest_longitudinal_d_pC_per_N": 0.5, "largest_shear_d_pC_per_N": 1.1, "size_of_hydrostatic_d_pC_per_N": 0.0, "largest_longitudinal_g_mV_m_per_N": 6.6, "largest_thickness_coupling_k2_percent": 0.0, "largest_shear_thickness_coupling_k2_percent": 0.1, "largest_clamped_film_e31f_C_per_m2": 0.05, "largest_harvesting_figure_GPa": 0.0, "e_C_per_m2": {"e14": -0.05, "e36": -0.02}, "d_pC_per_N": {"d14": -1.1, "d36": -0.6}, "elastic_constants_GPa": {"C11": 93.8, "C12": 54.7, "C13": 56.4, "C33": 94.6, "C44": 42.4, "C66": 41.9}}, "structure": {"cell": {"a": 5.631, "c": 11.186}, "sites": [["Cu", "2a", 0, 0, 0], ["Zn", "4d", 0, 0.5, 0.25], ["Al", "2b", 0, 0, 0.5], ["Se", "8i", 0.2486, 0.2486, 0.3782]], "relaxed_in": "r²SCAN", "starting_structure": "a calculated one, made by putting other elements into a structure from the Materials Project or the Crystallography Open Database and relaxing it with the learned potential PET-OMat"}, "ground_state": {"method": "r²SCAN", "program": "dft", "energy_above_hull_meV_per_atom": 0, "magnetic_order": "none"}, "notes_on_the_results": {"notes": ["The longitudinal e is largest in size along (x, y, z) = (0.58, 0.58, 0.58), at −0.05 C/m². Of that, +0.75 comes from the electrons with the atoms held, and −0.80 from the atoms' shifts.", "A plate's most nearly longitudinal thickness vibration has a coupling k² of under 0.1%, however the plate is cut. A shear thickness vibration's k² is up to 0.1%, with the normal along the lattice's [110].", "In a film that its substrate holds in the plane, the transverse coefficient e₃₁,f, which is the charge on its faces for a stretch in the plane, is up to 0.05 C/m² in size, with the film's normal along a. The harvesting figure e₃₁,f²/ε is under 0.1 GPa.", "In size, the largest longitudinal d is 0.5 pC/N, along (x, y, z) = (0.58, 0.58, 0.58). The largest voltage coefficient g of a plate with electrodes on its faces, which is d over the free crystal's permittivity, both along its normal, is 6.6 mV m/N, along (x, y, z) = (0.58, 0.58, 0.58). The largest shear coefficient of any cut is 1.1 pC/N in size, with the field along a, and the shear in the plane normal to the field. The crystal isn't polar, so an equal pressure on all sides gives no polarisation.", "No total e here reaches 0.1 C/m², and two programs' values can differ by 0.02 C/m², so e and the figures that follow from it are rough."]}, "run_times": {"this_property": ["r²SCAN DFPT Γ-point phonons, permittivity and Born charges with their ground state (8 atoms, 147 k-points, 256-point k-mesh for the field's response in a reduced basis): 3.4 min on 16 vCPUs (AMD EPYC).", "r²SCAN DFPT permittivity and Born charges with their ground state (8 atoms, 600 k-points, 600-point k-mesh for the field's response in a reduced basis): 9.9 min on 16 vCPUs (Intel Xeon).", "r²SCAN single point with Berry-phase polarisation, 5 runs (8 atoms, 6×6×6 k-mesh): 49 to 75 s each on 4 vCPUs (Intel Xeon), summing to 5.3 min.", "Together these used 3.9 vCPU-hours."]}}